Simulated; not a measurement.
{"material": "amorphous Hf₀.₈Sc₀.₂O₁.₉ on InGaSb₂", "family": "amorphous insulators on silicon, germanium and other cubic channels", "design": {"channel": "InGaSb2", "host": "Hf", "guest": "Sc", "share": 0.2, "nitrogen": 0}, "what": "one periodic stack of amorphous Hf₀.₈Sc₀.₂O₁.₉ and InGaSb₂(001), with two interfaces", "formula": "Ga24Hf48In24Sc12O126Sb40", "method": "A stack is periodic, with two abrupt interfaces on InGaSb₂(001), and has no native oxide, interlayer, hydrogen or fixed charge. Both of the channel's faces end in Ga and In. The insulator has just enough extra anions to take the electrons of the faces' cut bonds. The channel is an unstrained, ordered cell of eight atoms, and not a random alloy. The insulator was melted and quenched between the faces by the learned potential PET-MAD, with every mass set to 25 u, under restraints that keep the channel whole, its back bonds free of anions, the anions apart and the film unpolarised. Then r²SCAN relaxed it for up to about eight steps at one k-point, with the channel's inner planes held, and lined up the two sides by the potentials at their atoms. The insulator's edges are medians over 6 cells of the glass alone, which PET-MAD quenched and r²SCAN relaxed. They are from PBE0 with 1/ε∞ of exact exchange, in one snapshot of PET-MAD's zero-point and 300 K vibrations. The channel's edges are HSE06's at r²SCAN's lattice, with the valence edge raised as spin–orbit coupling raises r²SCAN's. The code is our DFT code, but for the channel's lattice and spin–orbit shift and the glass's ε∞, which are VASP's.", "check_against_measurements": {"summary": "This method failed its check, against internal photoemission from one group on 12 channels and photoemission from seven groups on silicon. Between channels, a change in the insulator's conduction edge over the channel's valence edge was 0.68 eV off (root mean square), where 0.5 was allowed and predicting no change gives 0.70. A change of insulator was 0.69 eV off for electrons, against 0.64, and 0.87 for holes, against 0.92. Without silica, both were about twice as far off as predicting no change. Against internal photoemission, the conduction edges of insulators other than silica lay 0.5 eV too low on silicon, on average, and 0.5 eV too high on germanium. Barriers for holes were 0.7 eV too high on average, and Al₂O₃'s and HfO₂'s on silicon 0.9 to 2.3 eV too high. Nine of the alloy channels weren't compared, SiGe among them. The channel's gap, which the barrier for electrons subtracts, is unchecked, as are the density, the permittivity and the bonds.", "properties": {}}, "caveats": ["The potential feels no long-range field, and it sets where the ions near the interface end up, and so the interface's dipole. Melting eight pairs again in r²SCAN moved their mean barriers by up to 0.7 eV, and the standard errors leave that out.", "A stack has a gap if r²SCAN gives it over 0.3 eV at its one k-point. The others are averaged in, and the mean is unsound if they are the majority.", "By our own rule, a cell is partly crystallised if its cations' strongest Bragg peak is over half a perfect crystal's. Glassy ones have 0.15 to 0.4 of it, and some lie between.", "The hybrid's gaps of these glasses can miss those of real films by about 2 eV either way. Silica's is 9.9 eV against a measured 8.9 (Afanas'ev and Stesmans, 2000)."], "caution": "Some of these results are doubtful; see the notes after them.", "this_stack": {"electron_barrier_ev": 3.179, "hole_barrier_ev": 2.936, "r2scan_gap_at_one_k_point_ev": 1.054}, "mean_of_all_stacks": {"electron_barrier_ev": 2.948, "hole_barrier_ev": 3.164, "percent_with_a_gap": 100.0}, "partly_crystallised": false, "strongest_bragg_peak_of_the_cations": 0.171, "mean_atom_of_the_channel_faces": {"bonds_to_insulator_anions": 2.125, "bonds_to_insulator_cations": 0.062, "bonds_along_the_face": 0.0, "share_with_under_four_bonds": 0.062}, "largest_force_left_ev_angstrom": 0.076, "quench_ps": 13.8, "structure_from_learned_potential": {"lattice_angstrom": [[12.697, 0.0, 0.0], [0.0, 12.697, 0.0], [0.0, 0.0, 33.519]], "sites_fractional": [["Ga", 0.0226, 0.972, 0.4704], ["In", 0.2766, 0.2697, 0.4734], ["Ga", 0.977, 0.4722, 0.4796], ["In", 0.2704, 0.7784, 0.4845], ["Ga", 0.4931, 0.9629, 0.4701], ["In", 0.7587, 0.266, 0.4568], ["Ga", 0.4744, 0.4682, 0.4805], ["In", 0.8212, 0.7866, 0.4773], ["Sb", 0.1152, 0.3719, 0.43], ["Sb", 0.3918, 0.1198, 0.4283], ["Sb", 0.1375, 0.8617, 0.4217], ["Sb", 0.3829, 0.624, 0.4364], ["Sb", 0.6006, 0.381, 0.4221], ["Sb", 0.8979, 0.1132, 0.4277], ["Sb", 0.6377, 0.8632, 0.4282], ["Sb", 0.8926, 0.6199, 0.4294], ["Ga", 0.0033, 0.2479, 0.3799], ["In", 0.2552, 0.0057, 0.3779], ["Ga", 0.0027, 0.7456, 0.3789], ["In", 0.2516, 0.5042, 0.3827], ["Ga", 0.4983, 0.2457, 0.3772], ["In", 0.7514, 0.0011, 0.3793], ["Ga", 0.503, 0.7449, 0.3829], ["In", 0.75, 0.5044, 0.3796], ["Sb", 0.1164, 0.125, 0.3315], ["Sb", 0.3836, 0.375, 0.3315], ["Sb", 0.1164, 0.625, 0.3315], ["Sb", 0.3836, 0.875, 0.3315], ["Sb", 0.6164, 0.125, 0.3315], ["Sb", 0.8836, 0.375, 0.3315], ["Sb", 0.6164, 0.625, 0.3315], ["Sb", 0.8836, 0.875, 0.3315], ["Ga", 0.0, 0.0, 0.2841], ["In", 0.25, 0.25, 0.2841], ["Ga", 0.0, 0.5, 0.2841], ["In", 0.25, 0.75, 0.2841], ["Ga", 0.5, 0.0, 0.2841], ["In", 0.75, 0.25, 0.2841], ["Ga", 0.5, 0.5, 0.2841], ["In", 0.75, 0.75, 0.2841], ["Sb", 0.1164, 0.375, 0.2368], ["Sb", 0.3836, 0.125, 0.2368], ["Sb", 0.1164, 0.875, 0.2368], ["Sb", 0.3836, 0.625, 0.2368], ["Sb", 0.6164, 0.375, 0.2368], ["Sb", 0.8836, 0.125, 0.2368], ["Sb", 0.6164, 0.875, 0.2368], ["Sb", 0.8836, 0.625, 0.2368], ["Ga", 0.0, 0.25, 0.1894], ["In", 0.25, 0.0, 0.1894], ["Ga", 0.0, 0.75, 0.1894], ["In", 0.25, 0.5, 0.1894], ["Ga", 0.5, 0.25, 0.1894], ["In", 0.75, 0.0, 0.1894], ["Ga", 0.5, 0.75, 0.1894], ["In", 0.75, 0.5, 0.1894], ["Sb", 0.1164, 0.125, 0.1421], ["Sb", 0.3836, 0.375, 0.1421], ["Sb", 0.1164, 0.625, 0.1421], ["Sb", 0.3836, 0.875, 0.1421], ["Sb", 0.6164, 0.125, 0.1421], ["Sb", 0.8836, 0.375, 0.1421], ["Sb", 0.6164, 0.625, 0.1421], ["Sb", 0.8836, 0.875, 0.1421], ["Ga", 0.9949, 0.003, 0.0959], ["In", 0.2565, 0.2461, 0.0924], ["Ga", 0.9871, 0.5157, 0.0951], ["In", 0.2418, 0.7554, 0.0923], ["Ga", 0.4937, 0.0067, 0.0935], ["In", 0.7513, 0.2491, 0.0961], ["Ga", 0.4936, 0.5056, 0.096], ["In", 0.7477, 0.7514, 0.0916], ["Sb", 0.1036, 0.3773, 0.055], ["Sb", 0.3895, 0.1253, 0.0392], ["Sb", 0.1084, 0.8923, 0.045], ["Sb", 0.3864, 0.6368, 0.046], ["Sb", 0.6101, 0.3719, 0.0532], ["Sb", 0.8623, 0.1076, 0.0488], ["Sb", 0.6058, 0.8852, 0.0449], ["Sb", 0.8897, 0.6444, 0.0402], ["Ga", 0.0098, 0.2189, 0.0165], ["In", 0.2386, 0.011, 0.9906], ["Ga", 0.9594, 0.833, 0.9927], ["In", 0.2506, 0.4911, 0.0124], ["Ga", 0.5504, 0.2259, 0.9983], ["In", 0.7191, 0.0076, 0.9882], ["Ga", 0.4562, 0.8024, 0.9982], ["In", 0.7335, 0.5126, 0.0116], ["Hf", 0.5161, 0.4084, 0.6842], ["Sc", 0.8079, 0.718, 0.7337], ["O", 0.0464, 0.5752, 0.813], ["O", 0.9449, 0.1583, 0.8275], ["Hf", 0.054, 0.4723, 0.5799], ["O", 0.4311, 0.233, 0.8776], ["O", 0.7637, 0.7345, 0.6194], ["O", 0.2345, 0.6657, 0.7136], ["Sc", 0.2946, 0.7881, 0.7518], ["Hf", 0.4416, 0.3681, 0.8428], ["O", 0.7899, 0.3325, 0.8307], ["O", 0.9215, 0.9295, 0.5781], ["O", 0.2938, 0.0411, 0.6591], ["O", 0.1092, 0.0031, 0.5141], ["O", 0.324, 0.145, 0.7307], ["O", 0.8051, 0.8614, 0.7603], ["O", 0.1294, 0.1622, 0.7783], ["O", 0.6141, 0.5696, 0.9743], ["O", 0.7971, 0.7876, 0.8343], ["Sc", 0.5946, 0.1435, 0.5448], ["O", 0.8222, 0.5514, 0.7127], ["O", 0.1381, 0.776, 0.7667], ["O", 0.6835, 0.4718, 0.7827], ["Hf", 0.8613, 0.0757, 0.5918], ["Hf", 0.4897, 0.2133, 0.6252], ["Hf", 0.8322, 0.2976, 0.5433], ["Sc", 0.4259, 0.6479, 0.6007], ["O", 0.1262, 0.9965, 0.5907], ["O", 0.348, 0.6886, 0.8823], ["Sc", 0.1582, 0.4835, 0.8373], ["Sc", 0.8731, 0.9495, 0.7135], ["O", 0.5284, 0.3666, 0.6281], ["O", 0.4357, 0.2534, 0.6848], ["O", 0.5274, 0.9423, 0.6683], ["Hf", 0.0737, 0.6641, 0.9228], ["O", 0.5866, 0.8971, 0.7724], ["O", 0.6551, 0.1549, 0.9702], ["Sc", 0.9445, 0.1453, 0.764], ["Hf", 0.919, 0.6706, 0.8227], ["O", 0.7116, 0.9945, 0.7019], ["Hf", 0.5386, 0.9112, 0.9038], ["O", 0.1198, 0.281, 0.8869], ["Hf", 0.8365, 0.3044, 0.9349], ["O", 0.1919, 0.4058, 0.5771], ["Hf", 0.8762, 0.9193, 0.8119], ["O", 0.1093, 0.9926, 0.8446], ["Hf", 0.0614, 0.8778, 0.5523], ["Hf", 0.6852, 0.6152, 0.6547], ["O", 0.5943, 0.3171, 0.7261], ["O", 0.7665, 0.6961, 0.9342], ["Hf", 0.8935, 0.8373, 0.6305], ["O", 0.7441, 0.7471, 0.5269], ["O", 0.7909, 0.3072, 0.6942], ["O", 0.5534, 0.9327, 0.8455], ["O", 0.0112, 0.8086, 0.9418], ["O", 0.956, 0.8662, 0.5009], ["O", 0.4225, 0.3092, 0.7893], ["O", 0.175, 0.7849, 0.5338], ["O", 0.8787, 0.1142, 0.7064], ["O", 0.6713, 0.733, 0.6957], ["O", 0.3724, 0.932, 0.8935], ["O", 0.5778, 0.473, 0.5176], ["O", 0.2609, 0.2241, 0.5337], ["O", 0.6852, 0.6902, 0.7764], ["Hf", 0.1131, 0.1992, 0.9368], ["O", 0.5937, 0.1186, 0.7482], ["Hf", 0.1494, 0.7032, 0.6526], ["Hf", 0.1559, 0.8527, 0.8193], ["O", 0.4779, 0.549, 0.9186], ["O", 0.4082, 0.8666, 0.4984], ["O", 0.0383, 0.0896, 0.9108], ["O", 0.239, 0.5691, 0.7964], ["O", 0.1251, 0.342, 0.8112], ["O", 0.0009, 0.8154, 0.8229], ["O", 0.9912, 0.2716, 0.7327], ["O", 0.8194, 0.5645, 0.8457], ["Sc", 0.2173, 0.077, 0.5493], ["O", 0.0298, 0.5237, 0.5262], ["Hf", 0.6577, 0.7408, 0.5721], ["O", 0.2639, 0.1366, 0.935], ["Hf", 0.4675, 0.2131, 0.7462], ["O", 0.8704, 0.3716, 0.4923], ["O", 0.1808, 0.9361, 0.9377], ["O", 0.969, 0.3796, 0.6602], ["O", 0.7317, 0.3927, 0.9628], ["O", 0.4991, 0.2721, 0.5651], ["Hf", 0.0978, 0.6276, 0.7557], ["Hf", 0.3684, 0.6374, 0.8248], ["Hf", 0.7228, 0.4312, 0.7268], ["O", 0.213, 0.3161, 0.707], ["O", 0.7024, 0.232, 0.5147], ["O", 0.1547, 0.551, 0.8917], ["Hf", 0.2736, 0.087, 0.7832], ["O", 0.9569, 0.6728, 0.8823], ["O", 0.6318, 0.5841, 0.5945], ["O", 0.7565, 0.207, 0.8986], ["Hf", 0.2715, 0.2024, 0.6748], ["O", 0.7115, 0.0949, 0.581], ["O", 0.6359, 0.7849, 0.8839], ["Hf", 0.1316, 0.9895, 0.6486], ["Hf", 0.5783, 0.4399, 0.5738], ["O", 0.5442, 0.0144, 0.5181], ["O", 0.5846, 0.3639, 0.8779], ["O", 0.8724, 0.2053, 0.6277], ["O", 0.682, 0.5335, 0.8993], ["O", 0.2974, 0.6498, 0.6393], ["Hf", 0.851, 0.5722, 0.9076], ["O", 0.2458, 0.9408, 0.775], ["O", 0.5135, 0.074, 0.5979], ["O", 0.51, 0.631, 0.6522], ["Sc", 0.9703, 0.2216, 0.6752], ["Hf", 0.5887, 0.2012, 0.9023], ["Hf", 0.1157, 0.3423, 0.7502], ["Sc", 0.6114, 0.874, 0.714], ["O", 0.2281, 0.6771, 0.9469], ["O", 0.1163, 0.148, 0.6644], ["O", 0.1556, 0.8047, 0.8806], ["O", 0.6186, 0.1629, 0.8425], ["O", 0.2083, 0.8539, 0.6646], ["O", 0.3298, 0.2462, 0.6179], ["O", 0.0677, 0.5676, 0.628], ["O", 0.7215, 0.3573, 0.5843], ["Hf", 0.2834, 0.8183, 0.9211], ["O", 0.9862, 0.9575, 0.6637], ["O", 0.589, 0.5305, 0.7183], ["O", 0.6764, 0.9476, 0.9303], ["O", 0.7484, 0.0153, 0.8193], ["Hf", 0.46, 0.9026, 0.5577], ["O", 0.5067, 0.783, 0.9449], ["Hf", 0.6396, 0.0081, 0.6314], ["Sc", 0.7963, 0.8498, 0.914], ["O", 0.3829, 0.4755, 0.6955], ["O", 0.3233, 0.4639, 0.8612], ["Hf", 0.3073, 0.5518, 0.9146], ["O", 0.06, 0.4808, 0.7303], ["O", 0.1269, 0.1503, 0.996], ["Hf", 0.5842, 0.4404, 0.9351], ["O", 0.9265, 0.3814, 0.5818], ["O", 0.8731, 0.8018, 0.6878], ["O", 0.2919, 0.4488, 0.9577], ["Hf", 0.64, 0.8004, 0.8189], ["Hf", 0.3839, 0.6288, 0.6945], ["O", 0.9712, 0.2637, 0.9634], ["O", 0.9552, 0.991, 0.7659], ["O", 0.8423, 0.5338, 0.6377], ["O", 0.9387, 0.672, 0.7631], ["O", 0.5014, 0.7335, 0.5569], ["O", 0.2578, 0.1338, 0.8425], ["Hf", 0.6091, 0.667, 0.9243], ["O", 0.97, 0.5776, 0.9497], ["O", 0.7857, 0.1841, 0.7705], ["O", 0.5246, 0.2979, 0.9497], ["Hf", 0.7831, 0.1834, 0.833], ["O", 0.3369, 0.9967, 0.5579], ["O", 0.6787, 0.4499, 0.6638], ["O", 0.4004, 0.8059, 0.7052], ["Hf", 0.8144, 0.3741, 0.6349], ["O", 0.3392, 0.8679, 0.9783], ["O", 0.419, 0.4882, 0.5787], ["O", 0.0469, 0.788, 0.6123], ["O", 0.4961, 0.5059, 0.8198], ["O", 0.505, 0.0704, 0.9129], ["Hf", 0.3734, 0.9007, 0.6588], ["O", 0.4201, 0.647, 0.7562], ["O", 0.4342, 0.0936, 0.7934], ["O", 0.7927, 0.9648, 0.6328], ["Hf", 0.3516, 0.0985, 0.89], ["Hf", 0.0513, 0.9347, 0.8982], ["O", 0.6252, 0.1582, 0.6584], ["O", 0.3937, 0.8306, 0.6083], ["Hf", 0.0994, 0.1879, 0.8397], ["Sc", 0.7086, 0.452, 0.8418], ["O", 0.9066, 0.1638, 0.5459], ["O", 0.0428, 0.6647, 0.6946], ["O", 0.8985, 0.931, 0.8801], ["Hf", 0.721, 0.1606, 0.7122], ["O", 0.8797, 0.4162, 0.9023], ["O", 0.3664, 0.3874, 0.5038], ["Hf", 0.3324, 0.3491, 0.5646], ["O", 0.6098, 0.8885, 0.5883], ["O", 0.3038, 0.776, 0.8123], ["Hf", 0.5855, 0.0405, 0.8027], ["Hf", 0.5664, 0.5889, 0.7749], ["O", 0.521, 0.7007, 0.8216], ["Hf", 0.9655, 0.531, 0.6781], ["O", 0.8427, 0.8992, 0.9728]]}, "structure_after_r2scan": {"lattice_angstrom": [[12.697, 0.0, 0.0], [0.0, 12.697, 0.0], [0.0, 0.0, 33.519]], "sites_fractional": [["Ga", 0.0215, 0.9695, 0.4711], ["In", 0.2792, 0.2672, 0.4728], ["Ga", 0.9778, 0.4657, 0.4786], ["In", 0.274, 0.7757, 0.4847], ["Ga", 0.4959, 0.9575, 0.4709], ["In", 0.7572, 0.2608, 0.4554], ["Ga", 0.4777, 0.4626, 0.4801], ["In", 0.821, 0.783, 0.4778], ["Sb", 0.1169, 0.3674, 0.4296], ["Sb", 0.394, 0.1163, 0.4287], ["Sb", 0.1383, 0.8596, 0.4224], ["Sb", 0.3854, 0.6219, 0.437], ["Sb", 0.6012, 0.3776, 0.421], ["Sb", 0.8987, 0.1116, 0.4275], ["Sb", 0.6394, 0.8589, 0.4282], ["Sb", 0.8954, 0.6184, 0.4298], ["Ga", 0.0028, 0.2465, 0.3794], ["In", 0.2541, 0.0049, 0.3784], ["Ga", 0.0029, 0.7456, 0.3789], ["In", 0.2515, 0.5042, 0.3833], ["Ga", 0.4967, 0.2432, 0.3767], ["In", 0.7504, 0.9998, 0.3796], ["Ga", 0.5026, 0.7435, 0.3828], ["In", 0.7509, 0.5058, 0.3801], ["Sb", 0.1164, 0.125, 0.3315], ["Sb", 0.3836, 0.375, 0.3315], ["Sb", 0.1164, 0.625, 0.3315], ["Sb", 0.3836, 0.875, 0.3315], ["Sb", 0.6164, 0.125, 0.3315], ["Sb", 0.8836, 0.375, 0.3315], ["Sb", 0.6164, 0.625, 0.3315], ["Sb", 0.8836, 0.875, 0.3315], ["Ga", 0.0, 0.0, 0.2841], ["In", 0.25, 0.25, 0.2841], ["Ga", 0.0, 0.5, 0.2841], ["In", 0.25, 0.75, 0.2841], ["Ga", 0.5, 0.0, 0.2841], ["In", 0.75, 0.25, 0.2841], ["Ga", 0.5, 0.5, 0.2841], ["In", 0.75, 0.75, 0.2841], ["Sb", 0.1164, 0.375, 0.2368], ["Sb", 0.3836, 0.125, 0.2368], ["Sb", 0.1164, 0.875, 0.2368], ["Sb", 0.3836, 0.625, 0.2368], ["Sb", 0.6164, 0.375, 0.2368], ["Sb", 0.8836, 0.125, 0.2368], ["Sb", 0.6164, 0.875, 0.2368], ["Sb", 0.8836, 0.625, 0.2368], ["Ga", 0.0, 0.25, 0.1894], ["In", 0.25, 0.0, 0.1894], ["Ga", 0.0, 0.75, 0.1894], ["In", 0.25, 0.5, 0.1894], ["Ga", 0.5, 0.25, 0.1894], ["In", 0.75, 0.0, 0.1894], ["Ga", 0.5, 0.75, 0.1894], ["In", 0.75, 0.5, 0.1894], ["Sb", 0.1164, 0.125, 0.1421], ["Sb", 0.3836, 0.375, 0.1421], ["Sb", 0.1164, 0.625, 0.1421], ["Sb", 0.3836, 0.875, 0.1421], ["Sb", 0.6164, 0.125, 0.1421], ["Sb", 0.8836, 0.375, 0.1421], ["Sb", 0.6164, 0.625, 0.1421], ["Sb", 0.8836, 0.875, 0.1421], ["Ga", 0.9943, 0.0035, 0.0948], ["In", 0.2543, 0.2492, 0.0921], ["Ga", 0.9892, 0.5141, 0.0942], ["In", 0.242, 0.7547, 0.0922], ["Ga", 0.4934, 0.0078, 0.0935], ["In", 0.7518, 0.249, 0.0964], ["Ga", 0.4929, 0.5065, 0.0955], ["In", 0.7471, 0.7517, 0.091], ["Sb", 0.1038, 0.3782, 0.051], ["Sb", 0.3883, 0.1269, 0.0394], ["Sb", 0.1152, 0.8971, 0.0443], ["Sb", 0.3834, 0.6366, 0.0437], ["Sb", 0.6095, 0.3714, 0.0534], ["Sb", 0.8625, 0.1106, 0.047], ["Sb", 0.6022, 0.8853, 0.0445], ["Sb", 0.8929, 0.647, 0.0395], ["Ga", 0.0114, 0.2184, 0.0126], ["In", 0.2395, 0.0184, 0.9876], ["Ga", 0.9682, 0.8376, 0.9925], ["In", 0.2482, 0.4939, 0.0071], ["Ga", 0.5484, 0.2267, 0.9986], ["In", 0.7157, 0.0078, 0.9878], ["Ga", 0.4475, 0.8064, 0.9981], ["In", 0.7357, 0.5118, 0.0129], ["Hf", 0.5178, 0.4062, 0.6826], ["Sc", 0.8056, 0.7174, 0.7308], ["O", 0.0371, 0.5774, 0.8136], ["O", 0.9446, 0.1716, 0.8266], ["Hf", 0.0526, 0.4643, 0.5796], ["O", 0.4335, 0.2378, 0.8771], ["O", 0.7685, 0.7289, 0.6185], ["O", 0.2274, 0.6588, 0.7124], ["Sc", 0.256, 0.8095, 0.7371], ["Hf", 0.4481, 0.3729, 0.8433], ["O", 0.7819, 0.3385, 0.8322], ["O", 0.9258, 0.926, 0.5779], ["O", 0.299, 0.0383, 0.6615], ["O", 0.1088, 0.0013, 0.5145], ["O", 0.3217, 0.1513, 0.7324], ["O", 0.7944, 0.866, 0.7552], ["O", 0.1288, 0.1686, 0.7784], ["O", 0.6147, 0.571, 0.9767], ["O", 0.7842, 0.7935, 0.8317], ["Sc", 0.596, 0.1385, 0.5447], ["O", 0.8142, 0.559, 0.7043], ["O", 0.1131, 0.7787, 0.76], ["O", 0.7077, 0.4807, 0.779], ["Hf", 0.8616, 0.0708, 0.5914], ["Hf", 0.4887, 0.2084, 0.6247], ["Hf", 0.832, 0.29, 0.5409], ["Sc", 0.4265, 0.6365, 0.6016], ["O", 0.1363, 0.9896, 0.5914], ["O", 0.3408, 0.702, 0.8761], ["Sc", 0.1519, 0.4858, 0.8365], ["Sc", 0.8748, 0.9538, 0.7111], ["O", 0.5247, 0.363, 0.6266], ["O", 0.4378, 0.2497, 0.6847], ["O", 0.533, 0.9356, 0.6712], ["Hf", 0.0718, 0.6728, 0.9196], ["O", 0.5809, 0.9001, 0.7736], ["O", 0.65, 0.1536, 0.9693], ["Sc", 0.9439, 0.1491, 0.764], ["Hf", 0.9091, 0.6721, 0.8216], ["O", 0.7133, 0.0007, 0.6999], ["Hf", 0.5419, 0.9116, 0.9043], ["O", 0.1326, 0.3043, 0.8848], ["Hf", 0.8396, 0.3096, 0.9335], ["O", 0.1914, 0.4013, 0.576], ["Hf", 0.8644, 0.9209, 0.8089], ["O", 0.1059, 0.9944, 0.8373], ["Hf", 0.0658, 0.8758, 0.5528], ["Hf", 0.6898, 0.6092, 0.6547], ["O", 0.6, 0.3151, 0.7249], ["O", 0.7657, 0.7065, 0.9325], ["Hf", 0.8944, 0.8338, 0.6297], ["O", 0.7391, 0.7464, 0.5267], ["O", 0.7966, 0.3061, 0.6916], ["O", 0.5618, 0.9366, 0.8465], ["O", 0.003, 0.8199, 0.9383], ["O", 0.9556, 0.8633, 0.5008], ["O", 0.4283, 0.3148, 0.7896], ["O", 0.1765, 0.7813, 0.5332], ["O", 0.8793, 0.1167, 0.7061], ["O", 0.6725, 0.7331, 0.693], ["O", 0.3757, 0.9366, 0.891], ["O", 0.5796, 0.4677, 0.5175], ["O", 0.26, 0.223, 0.5326], ["O", 0.677, 0.6963, 0.7733], ["Hf", 0.1249, 0.2164, 0.9331], ["O", 0.5929, 0.1195, 0.7484], ["Hf", 0.1492, 0.6985, 0.6525], ["Hf", 0.1418, 0.8544, 0.8126], ["O", 0.4769, 0.5558, 0.9196], ["O", 0.4129, 0.8603, 0.4988], ["O", 0.0612, 0.1132, 0.8983], ["O", 0.2226, 0.5694, 0.7915], ["O", 0.1199, 0.3481, 0.8091], ["O", 0.9889, 0.817, 0.8197], ["O", 0.9927, 0.2713, 0.7311], ["O", 0.8089, 0.5731, 0.8469], ["Sc", 0.2181, 0.0766, 0.549], ["O", 0.0285, 0.515, 0.5258], ["Hf", 0.6568, 0.7382, 0.573], ["O", 0.272, 0.1463, 0.9341], ["Hf", 0.4676, 0.2149, 0.7469], ["O", 0.8706, 0.3651, 0.4902], ["O", 0.1786, 0.9473, 0.9333], ["O", 0.9735, 0.376, 0.6567], ["O", 0.7337, 0.3921, 0.963], ["O", 0.4992, 0.2648, 0.5648], ["Hf", 0.0883, 0.623, 0.755], ["Hf", 0.3533, 0.6486, 0.8156], ["Hf", 0.727, 0.4297, 0.7246], ["O", 0.2109, 0.3175, 0.7048], ["O", 0.7008, 0.225, 0.5126], ["O", 0.1548, 0.5619, 0.8885], ["Hf", 0.268, 0.0893, 0.7835], ["O", 0.9517, 0.6803, 0.8807], ["O", 0.6313, 0.5804, 0.5943], ["O", 0.7604, 0.2086, 0.8989], ["Hf", 0.2727, 0.2017, 0.675], ["O", 0.7113, 0.0916, 0.5817], ["O", 0.6069, 0.7707, 0.8806], ["Hf", 0.1349, 0.9867, 0.6496], ["Hf", 0.5809, 0.4359, 0.5737], ["O", 0.5502, 0.0073, 0.5185], ["O", 0.5876, 0.3641, 0.8824], ["O", 0.8751, 0.1995, 0.6265], ["O", 0.6821, 0.536, 0.9022], ["O", 0.2973, 0.6484, 0.6388], ["Hf", 0.8478, 0.5782, 0.9074], ["O", 0.2259, 0.9491, 0.7684], ["O", 0.5116, 0.066, 0.5985], ["O", 0.5084, 0.6202, 0.6534], ["Sc", 0.973, 0.2195, 0.674], ["Hf", 0.5928, 0.2042, 0.9039], ["Hf", 0.1148, 0.3443, 0.7485], ["Sc", 0.6268, 0.8746, 0.7176], ["O", 0.2283, 0.6877, 0.9431], ["O", 0.1195, 0.144, 0.664], ["O", 0.1504, 0.815, 0.8757], ["O", 0.6185, 0.1668, 0.8432], ["O", 0.2065, 0.8523, 0.6733], ["O", 0.3284, 0.2426, 0.6175], ["O", 0.07, 0.5654, 0.6263], ["O", 0.7217, 0.3505, 0.5819], ["Hf", 0.2802, 0.8271, 0.9163], ["O", 0.987, 0.9614, 0.6616], ["O", 0.5938, 0.5247, 0.7171], ["O", 0.6845, 0.9402, 0.929], ["O", 0.7487, 0.0268, 0.8153], ["Hf", 0.461, 0.9027, 0.559], ["O", 0.511, 0.7893, 0.9477], ["Hf", 0.6409, 0.0052, 0.633], ["Sc", 0.8217, 0.8563, 0.919], ["O", 0.3827, 0.4684, 0.6932], ["O", 0.3326, 0.4825, 0.8546], ["Hf", 0.3098, 0.5655, 0.9097], ["O", 0.0512, 0.4796, 0.7282], ["O", 0.1259, 0.1499, 0.9907], ["Hf", 0.5827, 0.4437, 0.9376], ["O", 0.9276, 0.3699, 0.5791], ["O", 0.8769, 0.8039, 0.6869], ["O", 0.2853, 0.4569, 0.9512], ["Hf", 0.6251, 0.7964, 0.819], ["Hf", 0.3808, 0.6223, 0.6962], ["O", 0.977, 0.2666, 0.9593], ["O", 0.9506, 0.9926, 0.7649], ["O", 0.8458, 0.5254, 0.6321], ["O", 0.9271, 0.6634, 0.7621], ["O", 0.4985, 0.7314, 0.56], ["O", 0.255, 0.1363, 0.843], ["Hf", 0.608, 0.6706, 0.9265], ["O", 0.9718, 0.5872, 0.948], ["O", 0.786, 0.1956, 0.7692], ["O", 0.5215, 0.3008, 0.9513], ["Hf", 0.7823, 0.1909, 0.8325], ["O", 0.3403, 0.9997, 0.5527], ["O", 0.6793, 0.4438, 0.6606], ["O", 0.3949, 0.794, 0.7056], ["Hf", 0.8157, 0.3677, 0.6321], ["O", 0.3363, 0.875, 0.9744], ["O", 0.4196, 0.4837, 0.5775], ["O", 0.053, 0.7882, 0.6131], ["O", 0.5422, 0.4854, 0.8223], ["O", 0.5083, 0.072, 0.9123], ["Hf", 0.3813, 0.9004, 0.6613], ["O", 0.4196, 0.6123, 0.7566], ["O", 0.4308, 0.0954, 0.7942], ["O", 0.7932, 0.9588, 0.6321], ["Hf", 0.3566, 0.1038, 0.8888], ["Hf", 0.056, 0.95, 0.8923], ["O", 0.6249, 0.1583, 0.6572], ["O", 0.3878, 0.8421, 0.6094], ["Hf", 0.0993, 0.1995, 0.8402], ["Sc", 0.6992, 0.4584, 0.8423], ["O", 0.9034, 0.1546, 0.544], ["O", 0.0376, 0.6614, 0.6924], ["O", 0.9016, 0.9422, 0.8781], ["Hf", 0.7208, 0.1647, 0.7122], ["O", 0.8813, 0.423, 0.9016], ["O", 0.3687, 0.3836, 0.503], ["Hf", 0.3328, 0.3448, 0.5645], ["O", 0.6109, 0.8852, 0.5898], ["O", 0.2877, 0.7791, 0.7998], ["Hf", 0.5838, 0.0446, 0.8036], ["Hf", 0.5732, 0.5801, 0.7743], ["O", 0.5096, 0.69, 0.8168], ["Hf", 0.965, 0.5283, 0.6742], ["O", 0.851, 0.9103, 0.9759]]}, "definitions": "The barrier for holes is the channel's valence edge less the insulator's, and that for electrons is the insulator's conduction edge less the channel's. By our own rule, the glass's valence edge passes over one filled level for every 20 anions, which in oxides usually puts it 0.2 to 0.7 eV under the highest, and with nitrogen can put it further. Its conduction edge passes over up to as many empty levels that are spread over fewer than ten atoms.", "notes_on_the_results": {"caveats": ["The channel has next to no gap in this calculation, and any that the real one has would lower the barrier for electrons."]}, "run_times": ["r²SCAN and HSE06 on the channel's crystal in our DFT code (8 atoms): 296 s on 16 vCPUs (Intel Xeon).", "melt, quench and vibrations of the glass with PET-MAD, 6 runs (87 atoms): 2,039 to 2,196 s each on 4 vCPUs (AMD EPYC).", "r²SCAN relaxation of the glass in our DFT code, 6 runs (87 atoms): 123 to 295 s each on 16 vCPUs (AMD EPYC, Intel Xeon).", "levels of the glass in our DFT code, once with HSE06 and twice with dielectric-dependent PBE0, 6 runs (87 atoms): 292 to 955 s each on 16 vCPUs (AMD EPYC, Intel Xeon).", "melt and quench of the insulator on the channel with PET-MAD, 10 runs (274 atoms): 1,063 to 1,516 s each on 16 vCPUs (AMD EPYC, Intel Xeon).", "r²SCAN relaxation of the stack in our DFT code, 10 runs (274 atoms): 603 to 1,373 s each on 16 vCPUs (AMD EPYC, Intel Xeon)."]}